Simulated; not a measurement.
{"series": "Core levels after adsorption of Sn(NMe2)4 on Ru(0001)", "what_changes": "how the surface is ended", "about": "These values are gathered from the members' own records, and the series may have further members that aren't given here. A pair of members is compared in the methods that have both. The methods disagree on it if two put it in opposite orders, each by more than any stated margin, and it's otherwise too close to tell if one is within that margin. Signs are counted likewise. A percentage is null where the mean size is within the margin. Agreement between methods doesn't show that they're right.", "quantities": [{"quantity": "Sn 3d5/2 binding energy from the Fermi level, in eV", "methods_and_checks": ["Plane-wave PAW DFT in VASP 6.6.1, as the difference of total energies with and without a core hole, corrected on a surface for the hole's periodic images. Each functional takes the same structure, which r²SCAN+rVV10 in our DFT code relaxed, mostly from a learned potential's proposal. Each element's binding energies are tied to one measured line, so the functionals' agreement on their size shows little, and it's their changes between members that test them. The runs have a frozen core, and on our test molecules r²SCAN's 2p shifts of Al, Si, P and S were on average 6 to 7% larger than all-electron PySCF's, by up to 0.6 eV, and some metals' were off by as large a share or more. A small shift whose initial- and final-state parts nearly cancel can be off by a larger one. A member with unlike atoms of an element gives the sort that its note names. Unless the quantity names an element, that atom can be of another element from one member to the next, as the one that binds comes first. Outside metals each face has its own zero, its vacuum level, so a change of binding energy between faces includes that of their potentials, and spectra wouldn't show it as it stands. Members can differ in their site and coverage, and their own records have the known errors."], "members": [{"member": "bare Ru(0001)", "note": "3d5/2 of Sn in Sn(NMe2)4, bonded to 4 N, and to 2 Ru of the surface; its own record has a doubt; its sort is unchecked against measurements", "r²SCAN": 485.17, "RPBE": 485.12, "PBEsol": 485.07}, {"member": "Ru(0001), with a quarter layer of O in hcp hollows (2×2)", "note": "3d5/2 of Sn in Sn(NMe2)4, bonded to 4 N, and to 2 Ru of the surface; its sort is unchecked against measurements", "r²SCAN": 485.06, "RPBE": 485.04, "PBEsol": 484.99}], "agreement": {"margin": 0.1, "all methods": {"on_each_member's_sign": {"agree": 2, "disagree": 0}, "on_each_pair's_order": {"agree": 0, "disagree": 0, "too_close_to_tell": 1}}, "RPBE against r²SCAN": {"on_each_member's_sign": {"agree": 2, "disagree": 0}, "on_each_pair's_order": {"agree": 0, "disagree": 0, "too_close_to_tell": 1}, "mean_difference": -0.035, "mean_absolute_difference_as_percent_of_the_mean_size": 0.0, "mean_absolute_difference_in_changes_between_members_as_percent_of_their_mean_size": 27.3}, "PBEsol against r²SCAN": {"on_each_member's_sign": {"agree": 2, "disagree": 0}, "on_each_pair's_order": {"agree": 0, "disagree": 0, "too_close_to_tell": 1}, "mean_difference": -0.085, "mean_absolute_difference_as_percent_of_the_mean_size": 0.0, "mean_absolute_difference_in_changes_between_members_as_percent_of_their_mean_size": 27.3}}}, {"quantity": "shift from free Sn(NMe2)4's Sn bonded to 4 N, in eV", "methods_and_checks": ["Plane-wave PAW DFT in VASP 6.6.1, as the difference of total energies with and without a core hole, corrected on a surface for the hole's periodic images. Each functional takes the same structure, which r²SCAN+rVV10 in our DFT code relaxed, mostly from a learned potential's proposal. Each element's binding energies are tied to one measured line, so the functionals' agreement on their size shows little, and it's their changes between members that test them. The runs have a frozen core, and on our test molecules r²SCAN's 2p shifts of Al, Si, P and S were on average 6 to 7% larger than all-electron PySCF's, by up to 0.6 eV, and some metals' were off by as large a share or more. A small shift whose initial- and final-state parts nearly cancel can be off by a larger one. A member with unlike atoms of an element gives the sort that its note names. Unless the quantity names an element, that atom can be of another element from one member to the next, as the one that binds comes first. Outside metals each face has its own zero, its vacuum level, so a change of binding energy between faces includes that of their potentials, and spectra wouldn't show it as it stands. Members can differ in their site and coverage, and their own records have the known errors."], "members": [{"member": "bare Ru(0001)", "note": "3d5/2 of Sn in Sn(NMe2)4, bonded to 4 N, and to 2 Ru of the surface; counted from free Sn(NMe2)4's Sn bonded to 4 N; its own record has a doubt; its sort is unchecked against measurements", "r²SCAN": -1.26, "RPBE": -1.34, "PBEsol": -1.09}, {"member": "Ru(0001), with a quarter layer of O in hcp hollows (2×2)", "note": "3d5/2 of Sn in Sn(NMe2)4, bonded to 4 N, and to 2 Ru of the surface; counted from free Sn(NMe2)4's Sn bonded to 4 N; its sort is unchecked against measurements", "r²SCAN": -1.2, "RPBE": -1.26, "PBEsol": -1.03}], "agreement": {"margin": 0.1, "all methods": {"on_each_member's_sign": {"agree": 2, "disagree": 0}, "on_each_pair's_order": {"agree": 0, "disagree": 0, "too_close_to_tell": 1}}, "RPBE against r²SCAN": {"on_each_member's_sign": {"agree": 2, "disagree": 0}, "on_each_pair's_order": {"agree": 0, "disagree": 0, "too_close_to_tell": 1}, "mean_difference": -0.07, "mean_absolute_difference_as_percent_of_the_mean_size": 5.7, "mean_absolute_difference_in_changes_between_members_as_percent_of_their_mean_size": null}, "PBEsol against r²SCAN": {"on_each_member's_sign": {"agree": 2, "disagree": 0}, "on_each_pair's_order": {"agree": 0, "disagree": 0, "too_close_to_tell": 1}, "mean_difference": 0.17, "mean_absolute_difference_as_percent_of_the_mean_size": 13.8, "mean_absolute_difference_in_changes_between_members_as_percent_of_their_mean_size": null}}}, {"quantity": "N 1s binding energy from the Fermi level, in eV", "methods_and_checks": ["Plane-wave PAW DFT in VASP 6.6.1, as the difference of total energies with and without a core hole, corrected on a surface for the hole's periodic images. Each functional takes the same structure, which r²SCAN+rVV10 in our DFT code relaxed, mostly from a learned potential's proposal. Each element's binding energies are tied to one measured line, so the functionals' agreement on their size shows little, and it's their changes between members that test them. The runs have a frozen core, and on our test molecules r²SCAN's 2p shifts of Al, Si, P and S were on average 6 to 7% larger than all-electron PySCF's, by up to 0.6 eV, and some metals' were off by as large a share or more. A small shift whose initial- and final-state parts nearly cancel can be off by a larger one. A member with unlike atoms of an element gives the sort that its note names. Unless the quantity names an element, that atom can be of another element from one member to the next, as the one that binds comes first. Outside metals each face has its own zero, its vacuum level, so a change of binding energy between faces includes that of their potentials, and spectra wouldn't show it as it stands. Members can differ in their site and coverage, and their own records have the known errors."], "members": [{"member": "bare Ru(0001)", "note": "1s of N in Sn(NMe2)4, bonded to 2 C and Sn, and to Ru of the surface; its own record has a doubt; its sort is unchecked against measurements", "r²SCAN": 397.59, "RPBE": 397.65, "PBEsol": 397.81}, {"member": "Ru(0001), with a quarter layer of O in hcp hollows (2×2)", "note": "1s of N in Sn(NMe2)4, bonded to 2 C and Sn, and to Ru of the surface; its sort is unchecked against measurements", "r²SCAN": 397.3, "RPBE": 397.41, "PBEsol": 397.59}], "agreement": {"margin": 0.1, "all methods": {"on_each_member's_sign": {"agree": 2, "disagree": 0}, "on_each_pair's_order": {"agree": 1, "disagree": 0}}, "RPBE against r²SCAN": {"on_each_member's_sign": {"agree": 2, "disagree": 0}, "on_each_pair's_order": {"agree": 1, "disagree": 0}, "mean_difference": 0.085, "mean_absolute_difference_as_percent_of_the_mean_size": 0.0, "mean_absolute_difference_in_changes_between_members_as_percent_of_their_mean_size": 17.2}, "PBEsol against r²SCAN": {"on_each_member's_sign": {"agree": 2, "disagree": 0}, "on_each_pair's_order": {"agree": 1, "disagree": 0}, "mean_difference": 0.255, "mean_absolute_difference_as_percent_of_the_mean_size": 0.1, "mean_absolute_difference_in_changes_between_members_as_percent_of_their_mean_size": 24.1}}}, {"quantity": "shift from free Sn(NMe2)4's N bonded to 2 C and Sn, in eV", "methods_and_checks": ["Plane-wave PAW DFT in VASP 6.6.1, as the difference of total energies with and without a core hole, corrected on a surface for the hole's periodic images. Each functional takes the same structure, which r²SCAN+rVV10 in our DFT code relaxed, mostly from a learned potential's proposal. Each element's binding energies are tied to one measured line, so the functionals' agreement on their size shows little, and it's their changes between members that test them. The runs have a frozen core, and on our test molecules r²SCAN's 2p shifts of Al, Si, P and S were on average 6 to 7% larger than all-electron PySCF's, by up to 0.6 eV, and some metals' were off by as large a share or more. A small shift whose initial- and final-state parts nearly cancel can be off by a larger one. A member with unlike atoms of an element gives the sort that its note names. Unless the quantity names an element, that atom can be of another element from one member to the next, as the one that binds comes first. Outside metals each face has its own zero, its vacuum level, so a change of binding energy between faces includes that of their potentials, and spectra wouldn't show it as it stands. Members can differ in their site and coverage, and their own records have the known errors."], "members": [{"member": "bare Ru(0001)", "note": "1s of N in Sn(NMe2)4, bonded to 2 C and Sn, and to Ru of the surface; counted from free Sn(NMe2)4's N bonded to 2 C and Sn; its own record has a doubt; its sort is unchecked against measurements", "r²SCAN": -0.74, "RPBE": -0.81, "PBEsol": -0.56}, {"member": "Ru(0001), with a quarter layer of O in hcp hollows (2×2)", "note": "1s of N in Sn(NMe2)4, bonded to 2 C and Sn, and to Ru of the surface; counted from free Sn(NMe2)4's N bonded to 2 C and Sn; its sort is unchecked against measurements", "r²SCAN": -0.87, "RPBE": -0.89, "PBEsol": -0.65}], "agreement": {"margin": 0.1, "all methods": {"on_each_member's_sign": {"agree": 2, "disagree": 0}, "on_each_pair's_order": {"agree": 0, "disagree": 0, "too_close_to_tell": 1}}, "RPBE against r²SCAN": {"on_each_member's_sign": {"agree": 2, "disagree": 0}, "on_each_pair's_order": {"agree": 0, "disagree": 0, "too_close_to_tell": 1}, "mean_difference": -0.045, "mean_absolute_difference_as_percent_of_the_mean_size": 5.6, "mean_absolute_difference_in_changes_between_members_as_percent_of_their_mean_size": 38.5}, "PBEsol against r²SCAN": {"on_each_member's_sign": {"agree": 2, "disagree": 0}, "on_each_pair's_order": {"agree": 0, "disagree": 0, "too_close_to_tell": 1}, "mean_difference": 0.2, "mean_absolute_difference_as_percent_of_the_mean_size": 24.8, "mean_absolute_difference_in_changes_between_members_as_percent_of_their_mean_size": 30.8}}}, {"quantity": "C 1s binding energy from the Fermi level, in eV", "methods_and_checks": ["Plane-wave PAW DFT in VASP 6.6.1, as the difference of total energies with and without a core hole, corrected on a surface for the hole's periodic images. Each functional takes the same structure, which r²SCAN+rVV10 in our DFT code relaxed, mostly from a learned potential's proposal. Each element's binding energies are tied to one measured line, so the functionals' agreement on their size shows little, and it's their changes between members that test them. The runs have a frozen core, and on our test molecules r²SCAN's 2p shifts of Al, Si, P and S were on average 6 to 7% larger than all-electron PySCF's, by up to 0.6 eV, and some metals' were off by as large a share or more. A small shift whose initial- and final-state parts nearly cancel can be off by a larger one. A member with unlike atoms of an element gives the sort that its note names. Unless the quantity names an element, that atom can be of another element from one member to the next, as the one that binds comes first. Outside metals each face has its own zero, its vacuum level, so a change of binding energy between faces includes that of their potentials, and spectra wouldn't show it as it stands. Members can differ in their site and coverage, and their own records have the known errors."], "members": [{"member": "bare Ru(0001)", "note": "1s of C in Sn(NMe2)4, bonded to 3 H and N; the mean of 4 at 284.76 and 4 at 284.82 in r²SCAN; its own record has a doubt; its sort is unchecked against measurements", "r²SCAN": 284.79, "RPBE": 284.77, "PBEsol": 284.73}, {"member": "Ru(0001), with a quarter layer of O in hcp hollows (2×2)", "note": "1s of C in Sn(NMe2)4, bonded to 3 H and N; the mean of 7 at 284.38 and 1 at 284.67 in r²SCAN; its sort is unchecked against measurements", "r²SCAN": 284.42, "RPBE": 284.46, "PBEsol": 284.45}], "agreement": {"margin": 0.1, "all methods": {"on_each_member's_sign": {"agree": 2, "disagree": 0}, "on_each_pair's_order": {"agree": 1, "disagree": 0}}, "RPBE against r²SCAN": {"on_each_member's_sign": {"agree": 2, "disagree": 0}, "on_each_pair's_order": {"agree": 1, "disagree": 0}, "mean_difference": 0.01, "mean_absolute_difference_as_percent_of_the_mean_size": 0.0, "mean_absolute_difference_in_changes_between_members_as_percent_of_their_mean_size": 16.2}, "PBEsol against r²SCAN": {"on_each_member's_sign": {"agree": 2, "disagree": 0}, "on_each_pair's_order": {"agree": 1, "disagree": 0}, "mean_difference": -0.015, "mean_absolute_difference_as_percent_of_the_mean_size": 0.0, "mean_absolute_difference_in_changes_between_members_as_percent_of_their_mean_size": 24.3}}}, {"quantity": "shift from free Sn(NMe2)4's C bonded to 3 H and N, in eV", "methods_and_checks": ["Plane-wave PAW DFT in VASP 6.6.1, as the difference of total energies with and without a core hole, corrected on a surface for the hole's periodic images. Each functional takes the same structure, which r²SCAN+rVV10 in our DFT code relaxed, mostly from a learned potential's proposal. Each element's binding energies are tied to one measured line, so the functionals' agreement on their size shows little, and it's their changes between members that test them. The runs have a frozen core, and on our test molecules r²SCAN's 2p shifts of Al, Si, P and S were on average 6 to 7% larger than all-electron PySCF's, by up to 0.6 eV, and some metals' were off by as large a share or more. A small shift whose initial- and final-state parts nearly cancel can be off by a larger one. A member with unlike atoms of an element gives the sort that its note names. Unless the quantity names an element, that atom can be of another element from one member to the next, as the one that binds comes first. Outside metals each face has its own zero, its vacuum level, so a change of binding energy between faces includes that of their potentials, and spectra wouldn't show it as it stands. Members can differ in their site and coverage, and their own records have the known errors."], "members": [{"member": "bare Ru(0001)", "note": "1s of C in Sn(NMe2)4, bonded to 3 H and N; the mean of 4 at -1.16 and 4 at -1.09 in r²SCAN; counted from free Sn(NMe2)4's C bonded to 3 H and N; its own record has a doubt; its sort is unchecked against measurements", "r²SCAN": -1.13, "RPBE": -1.25, "PBEsol": -1.04}, {"member": "Ru(0001), with a quarter layer of O in hcp hollows (2×2)", "note": "1s of C in Sn(NMe2)4, bonded to 3 H and N; the mean of 7 at -1.37 and 1 at -1.08 in r²SCAN; counted from free Sn(NMe2)4's C bonded to 3 H and N; its sort is unchecked against measurements", "r²SCAN": -1.34, "RPBE": -1.4, "PBEsol": -1.19}], "agreement": {"margin": 0.1, "all methods": {"on_each_member's_sign": {"agree": 2, "disagree": 0}, "on_each_pair's_order": {"agree": 1, "disagree": 0}}, "RPBE against r²SCAN": {"on_each_member's_sign": {"agree": 2, "disagree": 0}, "on_each_pair's_order": {"agree": 1, "disagree": 0}, "mean_difference": -0.09, "mean_absolute_difference_as_percent_of_the_mean_size": 7.3, "mean_absolute_difference_in_changes_between_members_as_percent_of_their_mean_size": 28.6}, "PBEsol against r²SCAN": {"on_each_member's_sign": {"agree": 2, "disagree": 0}, "on_each_pair's_order": {"agree": 1, "disagree": 0}, "mean_difference": 0.12, "mean_absolute_difference_as_percent_of_the_mean_size": 9.7, "mean_absolute_difference_in_changes_between_members_as_percent_of_their_mean_size": 28.6}}}, {"quantity": "shift from the substrate's own line, of a surface atom that the species has changed, in eV", "methods_and_checks": ["Plane-wave PAW DFT in VASP 6.6.1, as the difference of total energies with and without a core hole, corrected on a surface for the hole's periodic images. Each functional takes the same structure, which r²SCAN+rVV10 in our DFT code relaxed, mostly from a learned potential's proposal. Each element's binding energies are tied to one measured line, so the functionals' agreement on their size shows little, and it's their changes between members that test them. The runs have a frozen core, and on our test molecules r²SCAN's 2p shifts of Al, Si, P and S were on average 6 to 7% larger than all-electron PySCF's, by up to 0.6 eV, and some metals' were off by as large a share or more. A small shift whose initial- and final-state parts nearly cancel can be off by a larger one. A member with unlike atoms of an element gives the sort that its note names. Unless the quantity names an element, that atom can be of another element from one member to the next, as the one that binds comes first. Outside metals each face has its own zero, its vacuum level, so a change of binding energy between faces includes that of their potentials, and spectra wouldn't show it as it stands. Members can differ in their site and coverage, and their own records have the known errors."], "members": [{"member": "bare Ru(0001)", "note": "3d5/2 of surface Ru bonded to 9 Ru, and to N of the species; its own record has a doubt; its sort is unchecked against measurements", "r²SCAN": -0.14, "RPBE": -0.13, "PBEsol": -0.11}, {"member": "Ru(0001), with a quarter layer of O in hcp hollows (2×2)", "note": "3d5/2 of surface Ru bonded to 9 Ru, and to N of the species; its sort is unchecked against measurements", "r²SCAN": -0.21, "RPBE": -0.2, "PBEsol": -0.17}], "agreement": {"margin": 0.1, "all methods": {"on_each_member's_sign": {"agree": 2, "disagree": 0}, "on_each_pair's_order": {"agree": 0, "disagree": 0, "too_close_to_tell": 1}}, "RPBE against r²SCAN": {"on_each_member's_sign": {"agree": 2, "disagree": 0}, "on_each_pair's_order": {"agree": 0, "disagree": 0, "too_close_to_tell": 1}, "mean_difference": 0.01, "mean_absolute_difference_as_percent_of_the_mean_size": 5.7, "mean_absolute_difference_in_changes_between_members_as_percent_of_their_mean_size": null}, "PBEsol against r²SCAN": {"on_each_member's_sign": {"agree": 2, "disagree": 0}, "on_each_pair's_order": {"agree": 0, "disagree": 0, "too_close_to_tell": 1}, "mean_difference": 0.035, "mean_absolute_difference_as_percent_of_the_mean_size": 20.0, "mean_absolute_difference_in_changes_between_members_as_percent_of_their_mean_size": null}}}]}